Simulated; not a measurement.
{"formula": "Sr3Al4", "space_group": "Cmcm", "property": "optical response and colour of a metal", "method": {"name": "r²SCAN", "program": "dft", "known_error": "In our tests on 21 metals, its reflectance near 633 nm missed the measured one by 4 percentage points in the median, but by 19 to 28 in copper, TiN and AuAl₂, and in an earlier test by 38 in VN."}, "notes": ["The spectrum is that of independent particles, without local fields or spin–orbit coupling. The free electrons' damping isn't calculated, but taken as 0.1 eV. The transitions between bands are smeared by 0.1 eV, and their lifetimes, which would smooth peaks and dips, are left out.", "A reflectance is a flat surface's at normal incidence, and the colour is that of its mirror reflection in daylight. They and ε are means over polarisations. The film is free-standing and has that mean ε, and the sunlight is AM1.5G. The sphere is far smaller than the wavelength, and a value for a range is a mean over photon energy.", "The lowest plasmon is taken as the first energy at which ε₁ rises through zero with an ε₂ under 2, or under 5 if that zero is sharp. The strongest peak of energy loss can lie far higher. Over 8 eV ε₁ often grazes zero, so the plasmon can be many eV wide, and another zero could have counted. Its energy hasn't been tested against measurement."], "structure": {"cell": {"a": 4.556, "b": 12.024, "c": 14.92}, "sites": [["Sr", "4c", 0, 0.0223, 0.25], ["Sr", "8f", 0, 0.2746, 0.6018], ["Al", "4a", 0, 0, 0], ["Al", "4c", 0, 0.3207, 0.25], ["Al", "8f", 0, 0.4355, 0.0883]], "relaxed_in": "r²SCAN", "starting_structure": "a calculated one from the Alexandria database"}, "values": {"unscreened_plasma_energy_of_free_electrons_eV": 2.63, "least_unscreened_plasma_energy_over_polarisations_eV": 1.29, "polarisation_of_plasmon_and_onset": "along a", "lowest_plasmon_eV": 11.12, "interband_onset_eV": null, "reflectance_percent": {"450 nm": 52, "550 nm": 56, "633 nm": 60, "650 nm": 61}, "permittivity_at_633_nm": {"ε1": -6.9, "ε2": 17}, "interband_ε2": {"0.5 eV": 67, "0.75 eV": 37, "1 eV": 22, "1.25 eV": 24, "1.5 eV": 24, "2 eV": 16, "3 eV": 8.1, "5 eV": 3.5}, "plasmonic_quality_−ε1/ε2_at_633_nm": 0.4, "colour_CIELAB": {"L*": 80, "a*": 2, "b*": 4, "C*": 5}, "sunlight_absorbed_by_an_opaque_piece_percent": 41, "daylight_through_a_10_nm_film_percent": 31, "width_of_hyperbolic_range_eV": 0.0, "absorption_of_a_small_sphere_in_water_um2_per_um3": {"400 to 700 nm": 23, "700 to 1350 nm": 5.6}, "mean_interband_ε2_from_800_to_2500_nm": 32}, "ground_state": {"method": "r²SCAN", "program": "dft", "energy_above_hull_meV_per_atom": 87, "magnetic_order": "none"}, "notes_on_the_results": {"notes": ["The free electrons' plasma energy is 2.63 eV (3.7 along a, 1.3 along b and 2.3 along c). The plasmon is given for light polarised along a, where the crystal conducts best. With the transitions between bands, the lowest plasmon lies at 11.12 eV, where that polarisation's ε₁ rises through zero and ε₂, with the free electrons' part, is 0.19.", "For light polarised along a, the ε₂ of the transitions between bands is already over 1 at 0.3 eV, the lowest energy that is looked at, so no onset is given. A clear window, in which it stays under 1 just above the plasmon, is looked for only where the plasmon lies under 5 eV.", "At 633 nm, depending on the polarisation, it reflects 59% along a, 60% along b and 63% along c, a contrast of 4 points.", "The absorption of a small sphere of it in water has no strong, clear peak between 0.5 and 5 eV, but rises to 147 μm² per μm³ by 5 eV. The sphere's plasmon needs ε₁ near −3.5 and a small ε₂.", "From 0.3 eV, the lowest energy that is looked at, to 1.77 eV, ε₁ is negative for one polarisation and positive for another, and that is the widest of several such stretches. But to count as hyperbolic it has to be larger in size than ε₂ in both, and no such range is 0.05 eV wide. Within that stretch it comes nearest at 0.93 eV, where ε is −17 + 18i along a, 17 + 18i along b and −25 + 38i along c.", "The remaining notes are on the crystal's structure and ground state.", "Another structure of this formula, one from Alexandria in space group Immm, lies 39 meV per atom below the crystal."]}, "run_times": {"this_property": ["r²SCAN single point with independent-particle optics (14 atoms, 180 k-points, 186 bands, k·p interpolation between the k-points): 80 s on 16 vCPUs (Intel Xeon)."]}}